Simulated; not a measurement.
{"formula": "ErFeO3", "space_group": "Pnma", "property": "the electronic and static permittivities, Born charges and optical vibrations at Γ", "method": {"name": "the dielectric response, starting from the crystal as relaxed in revPBE", "program": "our DFT code", "run_in": "revPBE", "as_run": ["Our DFT code calculated the response to a field and the vibrations at Γ by perturbation theory in revPBE, for the relaxed crystal, in its magnetic order."], "by_quantity": ["birefringence: revPBE, of the electrons alone, at long wavelengths; in size", "refractive index: revPBE, of the electrons alone, at long wavelengths"], "in_general": "Perturbation theory gives the electronic permittivity and, except in most magnets, the Born charges. Where it can't take the ground state's functional, another stands in. Harmonic vibrations give the ions' part. Against measurements, r²SCAN's electronic permittivity was typically 5% off (HSE06's 2%), at worst 31% high or 66% low, and the top frequency 3%. Across 120 crystals, r²SCAN's static permittivity was typically 4% off below 20, and 21% above. Our DFT code gives the electrons' response and force constants. A repeat uses VASP. Our own scripts take slopes where runs give only forces or Berry phases, impose symmetry and sum rules, find the modes, and apply Gonze and Lee's formulas.", "caveats": ["In our tests r²SCAN's ε∞ was 7% above measurement in GaAs, but 29% in Cu₂O, whose band edge has d states.", "Our PAW files hold the 4f electrons of Er in the core, as those of a trivalent ion, so its 4f moments and levels are left out unless a method treats that shell by name."]}, "notes": ["Our DFT code calculated the response to a field and the vibrations at Γ by perturbation theory in revPBE, for the relaxed crystal, in its magnetic order."], "caution": "Some of these results are doubtful; see the notes after them.", "values": {"electronic_permittivity": 10.43, "static_permittivity": 53.6, "refractive_index": 3.23, "birefringence": 0.185, "lowest_optical_vibration_at_Γ_in_cm⁻¹": 59, "highest_vibration_at_Γ_without_the_longitudinal_shift_in_cm⁻¹": 539, "highest_vibration_at_Γ_with_the_longitudinal_shift_in_cm⁻¹": 551}, "structure": {"cell": {"a": 5.653, "b": 7.698, "c": 5.28}, "sites": [["Er", "4c", 0.0735, 0.25, 0.4775], ["Fe", "4a", 0, 0, 0], ["O", "4c", 0.4549, 0.25, 0.621], ["O", "8d", 0.1929, 0.5619, 0.6929]], "relaxed_in": "revPBE", "starting_structure": "a measured one from the Crystallography Open Database"}, "notes_on_the_results": {"notes": ["Electronic permittivity ε∞, with the ions held: 11.16 along a, 10.18 along b and 9.96 along c, with a mean of 10.43. Well below the gap and above the vibrations, the mean gives a refractive index of 3.230, and the birefringence is 0.185. In revPBE, whose gaps are usually too narrow, the least direct gap is only 0.70 eV, so the index and the figures that follow from it may be too large. In our tests r²SCAN's ε∞ was 7% above measurement in GaAs, but 29% in Cu₂O, whose band edge has d states.", "Born charges in e, as means over directions: Er +3.85 (principal values +3.57, +3.70 and +4.27), Fe +4.89, O1 −2.91 (principal values −3.73, −2.94 and −2.07), O2 −2.91 (principal values −3.95, −2.51 and −2.26).", "Static permittivity, with the ions free and the cell held: 51.9 along a, 62.2 along b and 46.6 along c, with a mean of 53.6. Of the 43.2 that the ions add to the mean, 8.62 comes from the vibration at 122 cm⁻¹ (kinetic energy 67% O and 25% Er), 6.69 from that at 189 cm⁻¹ (62% Fe and 33% O) and 6.67 from that at 197 cm⁻¹ (67% O, 20% Fe and 13% Er). The lowest vibration that adds 0.1 or more is at 90 cm⁻¹ (75% Er and 22% Fe), and adds 0.75. The polar vibrations' mean frequency, weighted by what each adds and taken over inverse squares, is 168 cm⁻¹.", "Optical vibrations at Γ, without the longitudinal shift, run from 59 to 539 cm⁻¹, and number 57. The lowest one's kinetic energy is 76% Er and 14% O, and the highest one's 100% O. With the field that a long polar wave brings, the highest frequency in any direction is 551 cm⁻¹, and that vibration's kinetic energy is 87% O and 11% Fe."], "on_the_method": {"caveats": ["In revPBE, whose gaps are usually too narrow, the least direct gap is only 0.70 eV, so the index and the figures that follow from it may be too large."]}}, "run_times": {"this_calculation": ["Our DFT code, revPBE DFPT Γ-point phonons, permittivity and Born charges with their ground state (20 atoms, 180 k-points, 720-point k-mesh for the field's response in a reduced basis, spin-polarised): 35 min on 16 vCPUs (AMD EPYC)."]}}